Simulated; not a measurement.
{"formula": "CaY12Ni6", "space_group": "Im-3", "property": "magnetic ground state among collinear orders", "method": {"name": "r²SCAN", "program": "dft", "known_error": "On metals with no moment on V to Ni or in an f shell in our tests, it told rightly whether a magnet has a net moment or is an antiferromagnet in 4 of 7, gave moments to 7 of 18 that have no magnetic order, and made weak magnets' moments several times too large. Its competing phases and elements may have used any of our builds. Put on one zero, their energies agreed within 0.13 meV per atom in nine of ten, but about one magnetic run in fifty ended in another state."}, "notes": ["The moments are spins alone, and a site's is that within a sphere whose radius is about 0.4 of its atom's shortest bond.", "The polarisation is averaged over about 0.1 eV."], "caution": "Some of these results are doubtful; see the notes after them.", "structure": {"cell": {"a": 9.943}, "sites": [["Ca", "2a", 0, 0, 0], ["Y", "24g", 0, 0.1868, 0.3154], ["Ni", "12e", 0.1208, 0, 0.5]], "relaxed_in": "r²SCAN", "starting_structure": "a calculated one from the Alexandria database"}, "values": {"magnetic_order": "ferromagnetic", "kind_of_order_is_decided_in_this_method": true, "net_moment_μB_per_formula_unit": 1.1, "magnetisation_T": 0.026, "site_moments_μB": {"Ca": 0.12}, "spin_polarisation_at_fermi_level_percent": 18, "list_of_orders": [{"order": "parallel spins", "energy_meV_per_magnetic_atom": 0}, {"order": "no moments", "energy_meV_per_magnetic_atom": 11.3}]}, "ground_state": {"method": "r²SCAN", "program": "dft", "energy_above_hull_meV_per_atom": 54}, "notes_on_the_results": {"notes": ["By their coarse meshes of k-points, the list's energies can be several meV off.", "DFT often gives a metal weak moments that the real one lacks, so this one's may not be real.", "This is the lowest state found from eight collinear starts. The list's distances and energies, per Ca, are from rougher runs with fewer k-points, on the structure relaxed from parallel spins. With the full k-points, and relaxed only where that promised a gain, the best other state lies 10.7 meV per Ca higher. Most of the moment lies outside the spheres of the atoms that count as magnetic, so these energies aren't couplings between those atoms' spins."]}}